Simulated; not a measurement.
{"film": "amorphous In–Ga–Zn oxide (In:Ga:Zn = 1:3:6)", "defect": "a proton", "series": "Protons in whole cells of amorphous In–Ga–Zn oxides, from film to film", "method": "Plane-wave PAW DFT in our DFT code, at the one k-point (¼, ¼, ¼) and at the film's own fixed lattice. r²SCAN found the structures, with the middle of a smooth cutoff at 330 eV in the searches and then at 540 eV. HSE06, DD-PBE0 and HISS are single points at those structures, at 510 eV. DD-PBE0 has 1/ε∞ = 0.288 of exact exchange, by the film's calculated ε∞, and HISS is a double range-separated hybrid. An even number of electrons was relaxed without spin, and then tested for a lower magnetic state in r²SCAN, but not in the hybrids. \"HSE06, relaxed\" has each structure converged again in HSE06. The search alone was at the k-point (½, ½, ½). A site is named by the metals about its O in the perfect film. The proton was relaxed from three starts on every O, and from more on the lower ones, with no anneal of the film. The hydride was relaxed in holes throughout the cell, and again about the lowest. A minimum or a hop wasn't kept if its atoms that move over 0.5 Å are 20 or more, and form a chain across the cell, and so join their own images. A glass can relax for good when it's disturbed. So at low or limiting minima the defect was undone and the film relaxed, and any gain of over 0.05 eV was added back there, and at each minimum that is nearer to that film than to the first. That test can miss a gain, so a low site may still owe some of its depth to one. It can also find a gain that a form hadn't taken, which puts that form too high. At −1, H was also searched throughout the cell as a hydroxyl beside two electrons that metals trap, mostly by drawing two metals together as the O between them made way. That search was at (¼, ¼, ¼), and passed over any form whose undoing left the glass itself lower. Each such form has its own correction for images. It had no hops, so how fast it arises is unknown. Hops between those minima were then tried in rounds, the likeliest to carry the flow first, by nudged elastic bands or from guessed saddles, and each saddle was converged and relaxed down both sides. It gets the lesser of their gains, and lies no lower than either. A converged elastic band also joins its own ends, at its top, and a low one that failed to was run longer, with twice the images. A band can step over a narrow saddle or a gain, or pass through a minimum or a hop that spans the cell, and so may join its ends too low. The search paired only minima whose O lie within 3.5 Å in the perfect film, and tried at most two hops between two O. But the film can shift two O together, so a last stage also allowed pairs whose O lie further apart, and any hop that was guessed to be low. It tried those that were likely to lower the way across, in up to six rounds. The long-range barrier is the top of the lowest way that was found from a site to its own periodic image, over the cell's lowest site, without the zero-point energy. The diffusivity D is that of one defect in equilibrium on the whole periodic network, as the mean of three axes. The search aims at the lowest way in any direction, so D is often that of one channel, which repeats from cell to cell. Rates are from harmonic transition-state theory with quantum modes and no thermal expansion, times Skodje and Truhlar's tunnelling factor for a parabolic barrier. A prefactor is one saddle's rate divided by exp(−barrier/kT), so it includes the zero-point energy, which the barrier leaves out. Every method's rate has r²SCAN's prefactor, in which any other mode within 15 cm⁻¹ of zero counts as 15. The modes are the whole cell's, at the search's settings. A site's share of the time includes its vibrations' free energy, and a rate from the lowest site counts only for that site's share. Only the sites and saddles that matter most were converged at 540 eV, and have their own hybrids and modes. The rest keep the search's energies, moved as those moved on average, though a hybrid can reorder them by a few tenths of an eV. A linear fit of ours, of the hybrids' energies to interatomic distances, then picked any further minima of charge +1 that a hybrid might put under the lowest, and up to three of those were converged too. One was passed over if it lay in another relaxed film, or if its own or a neighbour's undoing showed a gain in r²SCAN, or by that fit one of over half its depth in a hybrid. No value is the fit's. It also picked saddles to converge, where their assumed heights made a hybrid's way across seem too low or too high. A step's free energy is never taken as lower than that of either end. Where unconverged minima more than halved D in that way, the weightiest were converged too. A missed hop would make D too low, and a missed deeper site too high. A real film also has rarer and deeper sites than one cell, and other defects that trap, so fewer defects should move more slowly there. A formation energy has the Fermi level at the same method's conduction edge, with the atoms at rest, counts O from ½O₂ and H from ½H₂, and has Kumagai and Oba's correction for a charge's images, as the mean over the cell's converged structures at that charge. The level is the Fermi level at which the lowest forms that were found at the two charges tie, wherever they lie in the cell. It's counted from that edge, so one in the gap is negative. D at the edge is for the Fermi level at the conduction edge, if the proton freely becomes the cell's lowest hydride or, where that was searched, its lowest hydroxyl beside two trapped electrons, which are assumed not to move. It counts H's own three modes in each. A hydride can in fact hop, which may raise it by several decades where the (+1/−1) level is in the gap, while a lower form at −1 would lower it. In, Ga and Zn count as bonded to O within 2.65, 2.35 and 2.5 Å, and to H within 2.45, 2.2 and 2.25. A bond to O is broken or made if it passes that by 0.15 Å on both sides.", "film's_making": "The film is modelled by 8 cubic, periodic and stoichiometric cells of 154 atoms, with no surface and no hydrogen of their own. A learned potential cooled each from a melt, at 10 K/ps from 1,900 to 700 K, at no pressure. r²SCAN relaxed the cells to zero pressure, though a cube keeps a shear stress of about 1 GPa, and aged them: it put a vacancy (neutral, and +2) or a proton at each O, or a hydride beside each metal atom, relaxed, undid that and relaxed again, and kept any form that was over 0.04 eV lower with no O–O or metal–metal bond. A wider search can still find lower ones. A sputtered or ALD film isn't made so, and its structure may differ.", "known_errors": "In six cells of different compositions, r²SCAN's search went on with more starts at every O and about 70% more hops, but within its limits on which minima it pairs. That moved the barrier by at most 0.04 eV (3%), and D at 300 °C by at most 0.4 of a decade. An anneal by a learned potential, of 32 ps at up to 900 K, then led to a deeper site in two, by 0.12 and 0.18 eV (9 and 15% of the barrier, and about a decade in D), or in all six, by up to 0.5, if changes that span the cell count. In 14 cells the lowest site and the two weightiest saddles were converged again in a cell eight times as large, in r²SCAN at the lower cutoff and with no new search. The heights of 27 saddles moved by 0.12 eV (root mean square; 9% of the mean barrier), and by up to 0.3, while 1 didn't converge. None of those cells was of lowered density. Some of a site's depth in a hybrid may be a gain of the film's that r²SCAN lacks. The remaining tests were of single hops in such films. At the full cutoff and with opposite finite differences, 12 hops' r²SCAN prefactors moved by 0.08 of a decade (root mean square; 20%), but the harmonic approximation itself wasn't tested. At the same structures, 31 r²SCAN barriers differed in VASP by 0.05 eV (root mean square; 6%). Against the RPA at the same structures, 36 barriers of defects with H were on average 12% lower in r²SCAN, and 7 to 8% in HSE06 and DD-PBE0, while HISS's scattered by 12%. For 24 of bare vacancies, the root mean square difference was 5% in HSE06 and DD-PBE0, 10% in r²SCAN and 14% in HISS.", "lab_check": "For H⁺ in crystalline In₂O₃, HSE06's diffusivity at 450 °C was 6 times the measured one, within our bar of 30 times, but its activation energy was 44% (0.21 eV) too high, which misses our bar of 25%. In amorphous InGaZnO₄, HSE06's diffusivity (a geometric mean of eight cells) was off from four measured ones by a factor of 12 (from the logarithms' root mean square), within the bar of 30, being about 12 times too low at 100 °C and 19 times too high at 400. Its activation energy was 54% (0.44 eV) over the slope through those four, which misses the bar of 25%, and the other methods' were 46 to 68% over. The search was widened after the first comparison, in which HSE06 had a factor of 14 and 61%. The four are from one study, by way of a later paper's figure, of films rich in H whose ratio we took to be 1:1:1, and don't lie on one line: deuterium's slope up to 200 °C is 0.89 eV, and H's from 300 °C is 1.29. In crystalline ZnO, where we set no bar as measured slopes disagree, HSE06's diffusivity at 300 °C was about 85 times two measured ones, which traps may lower. Models of films' anneals and transistors' drift that were built on like calculations have missed their tests against measurements.", "cell": {"name": "cell 3", "atoms": "In7 Ga21 Zn42 O84", "side_Å": 12.53, "film's_density_g/cm³": 5.44, "defects_per_cm³": "5e+20"}, "search": "384 relaxations and 377 tried hops (17 of them in the last stage) gave 314 minima and 311 saddles that were kept. Of those, 7 sites and 13 tops were converged at 540 eV and kept, which in r²SCAN at 300 °C have 96% of the defect's time and 58% of the resistance. The main ones are given.", "lowest_sites": [{"site": "O 79 (Ga2Zn)", "hydrogen": [{"nearest_O_Å": 1.005, "next_O_Å": 1.65, "between_those_O_Å": 2.65, "nearest_O's_metals": "Ga at 1.86 Å (4 O), Zn at 1.92 Å (4 O)", "Bader_charge_e": 0.63}], "film's_change": {"furthest_move": "O by 0.56 Å", "move_over_0.5_Å": "1 O", "bonds_broken": "1 Ga–O"}, "over_the_lowest_eV": {"r²SCAN": 0.0, "HSE06": 0.0, "DD-PBE0": 0.01, "HISS": 0.05, "HSE06, relaxed": 0.0}, "share_of_the_defect's_time_in_r²SCAN": {"100 °C": "51%", "400 °C": "33%"}}, {"site": "O 94 (InZn2)", "hydrogen": [{"nearest_O_Å": 0.97, "next_O_Å": 2.26, "between_those_O_Å": 3.22, "nearest_O's_metals": "Zn at 1.97 Å (4 O), In at 2.13 Å (5 O)", "Bader_charge_e": 0.58}], "film's_change": {"furthest_move": "Zn by 0.69 Å", "move_over_0.5_Å": "1 Zn and 1 O", "bonds_broken": "1 Zn–O", "bonds_made": "1 Zn–O"}, "over_the_lowest_eV": {"r²SCAN": 0.02, "HSE06": 0.03, "DD-PBE0": 0.03, "HISS": 0.09, "HSE06, relaxed": 0.01}, "share_of_the_defect's_time_in_r²SCAN": {"100 °C": "14%", "400 °C": "13%"}, "notes": ["Converging it again in HSE06 moved an atom by 0.8 Å, to the same structure as another site, so the two count once in relaxed HSE06."]}, {"site": "O 94 (InZn2)", "hydrogen": [{"nearest_O_Å": 0.968, "next_O_Å": 2.63, "between_those_O_Å": 3.57, "nearest_O's_metals": "Zn at 1.99 Å (4 O), In at 2.15 Å (5 O)", "Bader_charge_e": 0.57}], "film's_change": {"furthest_move": "Zn by 0.66 Å", "move_over_0.5_Å": "1 Zn and 1 O", "bonds_broken": "1 Zn–O", "bonds_made": "1 Zn–O"}, "over_the_lowest_eV": {"r²SCAN": 0.03, "HSE06": 0.01, "DD-PBE0": 0.0, "HISS": 0.0, "HSE06, relaxed": 0.01}, "share_of_the_defect's_time_in_r²SCAN": {"100 °C": "19%", "400 °C": "24%"}}, {"site": "O 94 (InZn2)", "hydrogen": [{"nearest_O_Å": 0.979, "next_O_Å": 1.83, "between_those_O_Å": 2.79, "nearest_O's_metals": "Zn at 1.97 Å (4 O), In at 2.11 Å (5 O)", "Bader_charge_e": 0.59}], "film's_change": {"furthest_move": "Zn by 0.79 Å", "move_over_0.5_Å": "1 Zn and 1 O", "bonds_broken": "1 Zn–O", "bonds_made": "1 Zn–O"}, "over_the_lowest_eV": {"r²SCAN": 0.06, "HSE06": 0.03, "DD-PBE0": 0.01, "HISS": 0.0, "HSE06, relaxed": 0.03}, "share_of_the_defect's_time_in_r²SCAN": {"100 °C": "1%", "400 °C": "3%"}}], "lowest_way_across_in_r²SCAN": {"steps": 27, "sites": "O 108 (Zn4), O 75 (InGaZn), O 94 (InZn2), O 99 (Zn3), O 139 (GaZn3), O 138 (InZn3), O 109 (GaZn2), O 76 (Ga2Zn), O 89 (GaZn2), O 113 (GaZn2), O 86 (Zn4), O 136 (Ga2Zn), O 149 (InZn3), O 108 (Zn4)"}, "limiting_steps": [{"step": "the proton moves to another O", "top": "a saddle", "sites": ["InZn2", "Zn3"], "H_moves_Å": 2.09, "film's_change": {"furthest_move": "O by 0.85 Å", "move_over_0.5_Å": "1 O and 1 Zn", "bonds_made": "2 Zn–O"}, "hydrogen": [{"nearest_O_Å": 1.148, "next_O_Å": 1.34, "between_those_O_Å": 2.39, "nearest_O's_metals": "Zn at 1.94 Å (4 O), Zn at 1.97 Å (4 O), Zn at 2.05 Å (4 O)", "Bader_charge_e": 0.59}], "atoms_within_3.5_Å_of_the_moving_H_xyz": "H 0.00 0.00 0.00; O -0.32 -0.53 0.97; O 0.14 -0.08 -1.33; Zn -1.08 -1.40 -0.72; Zn 1.48 -1.07 1.45; O -1.70 1.87 0.67; Zn -1.69 0.41 2.02; Ga -0.11 2.80 0.62; In 0.07 1.48 -2.65; Zn -2.74 1.06 -0.95; O 0.55 2.86 -1.11; O -3.09 -0.79 -0.52; O 1.02 2.28 2.08; O 1.58 -2.84 0.43; O 3.28 -0.70 0.64", "imaginary_wavenumber_cm⁻¹": 850, "over_the_lowest_site_eV": {"r²SCAN": 1.16, "HSE06": 1.15, "DD-PBE0": 1.15, "HISS": 1.2, "HSE06, relaxed": 1.15}, "prefactor_from_r²SCAN's_lowest_site_THz": {"100 °C": 49.0, "200 °C": 26.0, "300 °C": 18.0, "400 °C": 14.0}, "share_of_the_network's_resistance_in_r²SCAN": {"100 °C": "17%", "400 °C": "7%"}}, {"step": "the proton moves to another O", "top": "a saddle", "sites": ["Ga2Zn", "GaZn3"], "H_moves_Å": 2.38, "film's_change": {"furthest_move": "Zn by 0.57 Å", "move_over_0.5_Å": "1 Zn", "bonds_broken": "1 Zn–O", "bonds_made": "1 Ga–O"}, "hydrogen": [{"nearest_O_Å": 1.102, "next_O_Å": 1.4, "between_those_O_Å": 2.45, "nearest_O's_metals": "Ga at 1.89 Å (4 O), Zn at 2.09 Å (4 O), Zn at 2.15 Å (4 O)", "Bader_charge_e": 0.62}], "atoms_within_3.5_Å_of_the_moving_H_xyz": "H 0.00 0.00 0.00; O -0.14 -0.85 0.69; O 0.65 1.11 -0.55; Ga 1.73 -0.72 0.90; Zn -1.56 0.37 1.64; Ga 0.19 0.92 -2.29; O -2.84 0.32 0.15; O -1.03 -0.39 -2.65; O 2.45 -1.37 -0.66; Zn -1.47 -1.96 -1.63; O 2.35 0.76 1.86; Zn -0.37 -2.98 0.85; Zn 1.27 3.00 -0.36; O -0.65 1.50 2.87", "imaginary_wavenumber_cm⁻¹": 413, "over_the_lowest_site_eV": {"r²SCAN": 1.27, "HSE06": 1.27, "DD-PBE0": 1.29, "HISS": 1.37, "HSE06, relaxed": 1.27}, "prefactor_from_r²SCAN's_lowest_site_THz": {"100 °C": 180.0, "200 °C": 110.0, "300 °C": 79.0, "400 °C": 64.0}, "share_of_the_network's_resistance_in_r²SCAN": {"100 °C": "12%", "400 °C": "13%"}, "sets_the_barrier_in": ["DD-PBE0", "HISS"]}, {"step": "the proton moves to another O", "top": "a saddle", "sites": ["InZn3", "Zn4"], "H_moves_Å": 2.6, "film's_change": {"furthest_move": "Zn by 0.95 Å", "move_over_0.5_Å": "2 Zn", "bonds_broken": "2 Zn–O", "bonds_made": "1 Zn–O"}, "hydrogen": [{"nearest_O_Å": 1.192, "next_O_Å": 1.29, "between_those_O_Å": 2.48, "nearest_O's_metals": "Zn at 1.96 Å (4 O), Zn at 2.03 Å (4 O), In at 2.16 Å (5 O)", "Bader_charge_e": 0.59}], "atoms_within_3.5_Å_of_the_moving_H_xyz": "H 0.00 0.00 0.00; O 0.37 -1.12 -0.18; O -0.48 1.19 0.18; Zn 1.16 -0.55 -1.89; Zn -0.39 0.55 2.18; O 1.57 0.34 1.80; Zn -1.91 0.95 -1.17; In -1.61 -1.88 0.24; O 1.70 1.24 -1.52; Zn 2.08 -1.34 0.89; In 1.62 2.03 0.50; O -1.84 -0.67 1.91; O -2.15 -1.01 -1.57", "imaginary_wavenumber_cm⁻¹": 877, "over_the_lowest_site_eV": {"r²SCAN": 1.2, "HSE06": 1.27, "DD-PBE0": 1.32, "HISS": 1.49, "HSE06, relaxed": 1.27}, "prefactor_from_r²SCAN's_lowest_site_THz": {"100 °C": 110.0, "200 °C": 44.0, "300 °C": 25.0, "400 °C": 18.0}, "share_of_the_network's_resistance_in_r²SCAN": {"100 °C": "14%", "400 °C": "7%"}, "sets_the_barrier_in": ["r²SCAN", "HSE06", "HSE06, relaxed"]}], "long-range_barrier_eV": {"r²SCAN": 1.2, "HSE06": 1.27, "DD-PBE0": 1.29, "HISS": 1.37, "HSE06, relaxed": 1.27}, "its_range_across_methods": {"eV": 0.17, "percent_of_their_mean": 14}, "that_barrier_plus_the_lowest_site's_formation_energy_eV": {"r²SCAN": 0.28, "HSE06": 0.57, "DD-PBE0": 1.02, "HISS": 0.91, "HSE06, relaxed": 0.59}, "level_(+1/−1)_between_the_lowest_forms,_with_H⁻_alone_at_−1,_from_the_conduction_edge_eV": {"r²SCAN": 0.76, "HSE06": 0.55, "DD-PBE0": 0.11, "HISS": 0.21, "HSE06, relaxed": 0.53}, "that_level_with_the_lower_of_H⁻_and_a_hydroxyl_beside_two_trapped_electrons_eV": {"r²SCAN": 0.76, "HSE06": 0.55, "DD-PBE0": 0.11, "HISS": 0.21, "HSE06, relaxed": 0.53}, "methods_agree_on_that_one's_sign": true, "diffusivity": {"100 °C": {"log10_of_D_in_cm²/s": {"r²SCAN": -16.6, "HSE06": -17.1, "DD-PBE0": -17.6, "HISS": -18.8, "HSE06, relaxed": -17.1}, "range_in_decades": 2.2, "log10_of_D_at_the_edge": "the same", "proton's_over_deuteron's_in_r²SCAN": 3.1}, "200 °C": {"log10_of_D_in_cm²/s": {"r²SCAN": -13.5, "HSE06": -13.9, "DD-PBE0": -14.2, "HISS": -15.3, "HSE06, relaxed": -13.8}, "range_in_decades": 1.8, "log10_of_D_at_the_edge": "the same", "proton's_over_deuteron's_in_r²SCAN": 2.4}, "300 °C": {"log10_of_D_in_cm²/s": {"r²SCAN": -11.5, "HSE06": -11.8, "DD-PBE0": -12.0, "HISS": -12.9, "HSE06, relaxed": -11.7}, "range_in_decades": 1.5, "log10_of_D_at_the_edge": {"r²SCAN": -11.5, "HSE06": -11.8, "DD-PBE0": -12.1, "HISS": -12.9, "HSE06, relaxed": -11.7}, "proton's_over_deuteron's_in_r²SCAN": 2.0}, "400 °C": {"log10_of_D_in_cm²/s": {"r²SCAN": -10.1, "HSE06": -10.3, "DD-PBE0": -10.5, "HISS": -11.3, "HSE06, relaxed": -10.3}, "range_in_decades": 1.2, "log10_of_D_at_the_edge": {"r²SCAN": -10.1, "HSE06": -10.3, "DD-PBE0": -10.6, "HISS": -11.3, "HSE06, relaxed": -10.3}, "proton's_over_deuteron's_in_r²SCAN": 1.8}}, "Arrhenius_fit_of_D": {"activation_energy_eV": {"r²SCAN": 1.09, "HSE06": 1.13, "DD-PBE0": 1.17, "HISS": 1.25, "HSE06, relaxed": 1.13}, "log10_of_D0_in_cm²/s": {"r²SCAN": -1.9, "HSE06": -1.8, "DD-PBE0": -1.8, "HISS": -2.0, "HSE06, relaxed": -1.8}}, "notes": ["The defect was undone at 57 minima of charge +1, and the film gained under 0.05 eV at each.", "At 1 of the converged sites and tops the run in relaxed HSE06 failed or moved away, so the HSE06 single point stands in, plus the others' mean change on relaxing."], "run_times": ["rough r²SCAN relaxations of a search, in our DFT code, 63 runs (154 atoms): 49 to 184 s each on 4 vCPUs (AMD EPYC).", "rough r²SCAN searches for saddles, from guesses or nudged elastic bands, with their descents, in our DFT code, 120 runs (155 atoms): 638 to 3,709 s each on 4 vCPUs (AMD EPYC, Intel Xeon).", "rough r²SCAN nudged elastic bands with twice the images, and their saddles and descents, in our DFT code, 2 runs (155 atoms): 501 to 968 s each on 8 vCPUs (AMD EPYC).", "rough r²SCAN searches for saddles, from guesses or nudged elastic bands, with their descents, in our DFT code, 17 runs (155 atoms): 88 to 1,205 s each on 8 vCPUs (AMD EPYC, Intel Xeon).", "r²SCAN relaxation and single point, in our DFT code, 7 runs (155 atoms): 12 to 20 s each on one H200.", "single points in HSE06, DD-PBE0, HISS, with the search for lower states, in our DFT code, 18 runs (155 atoms): 34 to 53 s each on one H200.", "HSE06 relaxation and single point, in our DFT code, 7 runs (155 atoms): 19 to 31 s each on one H200.", "the whole cell's rough r²SCAN force constants, by finite differences, in our DFT code, 18 runs (155 atoms): 99 to 156 s each on one H200.", "r²SCAN saddle search and single point, in our DFT code, 11 runs (155 atoms): 12 to 19 s each on one H200.", "HSE06 saddle search and single point, in our DFT code, 11 runs (155 atoms): 22 to 66 s each on one H200.", "the molecule H₂ in each method, in our DFT code (2 atoms): 46 s on one H200.", "r²SCAN saddle search and single point, in our DFT code, 2 runs (155 atoms): 251 to 367 s each on 8 vCPUs (Intel Xeon).", "single points in HSE06, DD-PBE0, HISS, with the search for lower states, in our DFT code, 2 runs (155 atoms): 38 to 45 s each on one H100.", "HSE06 saddle search and single point, in our DFT code, 2 runs (155 atoms): 28 to 76 s each on one H100.", "the whole cell's rough r²SCAN force constants, by finite differences, in our DFT code, 2 runs (155 atoms): 121 to 157 s each on one H100."]}